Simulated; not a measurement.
{"formula": "InBF4", "space_group": "Pmn2_1", "property": "Seebeck coefficient against doping and temperature", "of": {"carriers": "holes"}, "method": {"name": "Boltzmann equation at a constant relaxation time, on r²SCAN's bands with spin–orbit coupling", "program": "The DFT code and BoltzTraP2 26.3.1", "known_error": "In our only tests with gaps over 1 eV in r²SCAN, on three oxides and TiCoSb, whose gaps reach 2.2 eV, it fell short of all 14 measured coefficients, typically by a third."}, "notes": ["BoltzTraP2 interpolated the bands from 317 k-points that symmetry leaves distinct, and misses further points near the edges by about 2 meV.", "Each mass is that of one parabolic band with as many holes and the same conductivity or Seebeck coefficient.", "The values without an axis are for grains of all orientations side by side.", "While one sign of carrier conducts, the coefficient depends on how the relaxation time changes with energy, and not on its length. The second set of values has scattering in proportion to the density of states, which in doped crystals missed measurements by more, nearly always falling short, and sometimes had the wrong sign.", "Doping only moves the Fermi level in the static crystal's bands, which is crude at 10²¹ per cm³. Phonon drag and polarons are left out, and whether the crystal can be so doped or so heated isn't calculated.", "The remaining notes are on the crystal's structure and ground state.", "The gap of a halide in r²SCAN is typically 25 to 35% too narrow, by our tests."], "caution": "Some of these results are doubtful; see the notes after them.", "structure": {"cell": {"a": 7.422, "b": 4.93, "c": 5.549}, "sites": [["In", "2a", 0, 0.2851, 0], ["B", "2a", 0, 0.7568, 0.5025], ["F", "2a", 0, 0.4744, 0.5361], ["F", "2a", 0, 0.8783, 0.7328], ["F", "4b", 0.1533, 0.8361, 0.3737]], "relaxed_in": "r²SCAN", "starting_structure": "a calculated one from the Alexandria database"}, "values": {"net_doping_per_cm3": [1e+18, 1e+19, 1e+20, 1e+21], "seebeck_coefficient_microvolt_per_K": {"300 K": [746, 548, 350, 159], "600 K": [810, 612, 414, 217], "900 K": [838, 640, 442, 242]}, "seebeck_coefficient_with_scattering_by_density_of_states_microvolt_per_K": {"300 K": [705, 507, 311, 131], "600 K": [793, 595, 397, 206], "900 K": [850, 652, 454, 262]}, "seebeck_coefficient_by_axis_microvolt_per_K": {"a": {"300 K": [744, 545, 347, 152], "600 K": [799, 600, 402, 203], "900 K": [827, 628, 430, 231]}, "b": {"300 K": [798, 601, 406, 231], "600 K": [895, 697, 499, 300], "900 K": [910, 711, 512, 311]}, "c": {"300 K": [744, 546, 349, 160], "600 K": [809, 610, 412, 215], "900 K": [834, 636, 437, 238]}}, "conductivity_over_relaxation_time_1e18_per_ohm_m_s": {"300 K": [0.011, 0.11, 1.1, 10], "600 K": [0.0089, 0.089, 0.89, 8.5], "900 K": [0.0076, 0.076, 0.76, 7.3]}, "conductivity_over_relaxation_time_by_axis_1e18_per_ohm_m_s": {"a": {"300 K": [0.012, 0.12, 1.2, 11], "600 K": [0.0094, 0.094, 0.93, 8.7], "900 K": [0.0075, 0.075, 0.75, 7.1]}, "b": {"300 K": [0.0011, 0.011, 0.11, 1.1], "600 K": [0.0016, 0.016, 0.16, 1.7], "900 K": [0.002, 0.02, 0.2, 2.1]}, "c": {"300 K": [0.02, 0.2, 1.9, 18], "600 K": [0.016, 0.16, 1.6, 15], "900 K": [0.013, 0.13, 1.3, 13]}}, "fermi_level_below_the_valence_band_top_eV": {"300 K": [-0.16, -0.11, -0.04, 0.03], "600 K": [-0.38, -0.26, -0.14, -0.01], "900 K": [-0.61, -0.44, -0.26, -0.07]}, "conductivity_mass_in_electron_masses": {"300 K": [2.6, 2.6, 2.6, 2.8], "600 K": [3.2, 3.2, 3.2, 3.3], "900 K": [3.7, 3.7, 3.7, 3.9]}, "seebeck_mass_in_electron_masses": {"300 K": [7.1, 7.1, 7.0, 6.7], "600 K": [5.8, 5.8, 5.8, 5.5], "900 K": [4.8, 4.8, 4.8, 4.6]}, "highest_power_factor_over_relaxation_time_1e10_W_per_m_K2_s": {"300 K": 26, "600 K": 40, "900 K": 43}, "doping_at_that_power_factor_per_cm3": {"300 K": 9e+20, "600 K": 1e+21, "900 K": 1e+21}, "seebeck_coefficient_at_that_power_factor_microvolt_per_K": {"300 K": 168, "600 K": 217, "900 K": 242}, "gap_of_these_bands_eV": 4.62}, "ground_state": {"method": "r²SCAN", "program": "dft", "energy_above_hull_meV_per_atom": 16, "magnetic_order": "none"}, "notes_on_the_results": {"notes": ["The bands have a gap of 4.62 eV, against a gap of 4.66 eV without spin–orbit coupling.", "Within 0.3 eV of their top, the valence bands have maxima at the zone-boundary point k = (0.5, 0, 0.5) (one valley, shared by 2 bands). Here k is in the reciprocal axes of the conventional cell. Valleys with a barrier of under 15 meV between them count as one.", "The highest power factor is sought among the dopings of 10¹⁷ to 10²¹ per cm³ that give the coefficient the carriers' own sign, and leave the Fermi level within 0.5 eV of the gap. At 600 and 900 K it is still rising at one of those limits.", "The remaining notes are on the crystal's structure and ground state.", "The crystal's relaxation moved far from the starting structure.", "The crystal lies 16 meV per atom above another structure of this formula, a measured one (COD 1511123) in space group Pnma."]}, "run_times": {"this_property": ["r²SCAN+SOC single point with band energies, 3 runs (12 atoms, 54 k-points): from 19 s (bands at 45 k-points) to 90 s (bands at 107 k-points) on 16 vCPUs (Intel Xeon), summing to 2.9 min.", "BoltzTraP2, band interpolation and Boltzmann transport (12 atoms, 12 bands, 317 irreducible k-points): 7 s on 4 vCPUs (Intel Xeon).", "BoltzTraP2, band interpolation and search for valleys (12 atoms, 12 bands, 317 irreducible k-points): 4 s on 4 vCPUs (Intel Xeon).", "Together these used 47 vCPU-minutes."]}}